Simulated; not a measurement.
{"formula": "TaHSe2", "space_group": "R3m", "property": "spin–orbit splittings at the band edges", "method": {"name": "r²SCAN with spin–orbit coupling", "program": "dft", "known_error": "In our tests on 11 semiconductors with no atom heavier than tellurium, r²SCAN's split-off energies were typically 5% under the measured ones (in Carrier and Wei, arXiv:cond-mat/0403409), while its gaps are usually too narrow, and its spin splittings have had only one test against measurement (Sakano et al., arXiv:1205.3005)."}, "notes": ["The bands, and so the gap, were made self-consistent with spin–orbit coupling, with no atom moved.", "Coordinates of k are in the reciprocal axes of the conventional cell.", "The remaining notes are on the crystal's structure and ground state.", "The gap in r²SCAN+rVV10 is typically 20 to 30% too narrow, by our tests.", "With spin–orbit coupling a gap in r²SCAN+rVV10 is usually too narrow, so it needn't be nearer the real one than the gap without."], "structure": {"cell": {"a": 3.421, "c": 20.108}, "sites": [["Ta", "3a", 0, 0, 0], ["H", "3a", 0, 0, 0.3331], ["Se", "3a", 0, 0, 0.5798], ["Se", "3a", 0, 0, 0.7534]], "relaxed_in": "r²SCAN+rVV10", "starting_structure": "a calculated one from the Alexandria database"}, "values": {"r²SCAN_gap_without_the_coupling_eV": 1.9, "r²SCAN_gap_with_the_coupling_eV": 1.77, "valence_top_at": "near k = (0.04, 0.03, 1.48)", "conduction_bottom_at": "near k = (0.19, 0.18, 0.02)", "valence_spin_splitting_meV": 2, "conduction_spin_splitting_meV": 150}, "ground_state": {"method": "r²SCAN+rVV10", "program": "dft", "energy_above_hull_meV_per_atom": 0, "magnetic_order": "none"}, "notes_on_the_results": {"notes": ["Without the coupling, neither edge is a threefold level that lies clear of the other bands, so no split-off energy is given.", "Spins at the valence edge: the band's two branches lie 2.0 meV apart. The edge lies 0.130 Å⁻¹ from the zone-boundary point k = (0, 0, 1.5), where time reversal makes them meet, and 59 meV higher than the band there. That is more than the splitting, so the edge has been moved by something else, and no linear coefficient describes it.", "Spins at the conduction edge: the band's two branches lie 147 meV apart. The edge is a valley away from the k-points at which time reversal makes them meet, so it has no linear coefficient."]}, "run_times": {"this_property": ["r²SCAN single point, 2 runs (4 atoms): 3 s (196 k-points) and 4 s (578 k-points) on 4 vCPUs (AMD EPYC).", "r²SCAN single point with band energies, 2 runs (4 atoms, 196 k-points): 6 s (bands at 43 k-points) and 7 s (bands at 89 k-points) on 4 vCPUs (Intel Xeon).", "r²SCAN+SOC single point with band energies (4 atoms, 196 k-points, with a search for the band edges over many further k-points): 14 s on 4 vCPUs (AMD EPYC).", "Together these used 2.3 vCPU-minutes."]}}